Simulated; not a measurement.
{"material": "AuZn on 4H-SiC(000-1)", "family": "contacts to silicon carbide", "design": {"semiconductor": "4H-SiC", "face": "(000-1)", "contact": "AuZn"}, "name": "AuZn on 4H-SiC(000-1)", "semiconductor": "4H-SiC", "semiconductor_face": "(000-1)", "contact": "AuZn", "contact_structure": "relaxed from COD 1510322", "contact_space_group": "Pm-3m", "spin": "none, so any magnetic order is left out", "terminating_element": null, "segregated_element": null, "method": "Periodic cells of alternating semiconductor and contact, each with two interfaces and its own orientation of the contact, which takes the strain. The learned potential PET-MAD chose each cell's endings and arrangement. Our DFT code then relaxed all but the semiconductor's middle in r²SCAN (PAW, 480 eV). That build's own runs of the bulk crystals set its energies and levels against tables of the crystals' lattices, energies of formation and HSE06 band edges. Those tables and the comparison with measurements were made beforehand, with older builds of our DFT code. The potential searched cells 2 and 3 twice, on slabs with 6 and with 12 Å of the contact, and the first structure was kept unless the second was over 0.02 J/m² lower by that potential. A barrier joins r²SCAN's Fermi level to the bulk's HSE06 band edges through the electrostatic potential in that middle, with spin–orbit coupling in the valence edge. It is the named face's, and the interface energy is the mean of that face's and the opposite one's. The interface energy is against the bulk semiconductor and the strained contact, whose strain energy is the learned potential's, at the chemical potentials given, which are in the middle of any range that is left free, and against the pure element for any added atoms. That with no reservoir has each cell at the potentials that favour it least, of those that the two crystals allow. A relaxation has settled once its forces are under 0.12 eV/Å and the next step promises under 0.03 eV, or once they are under 0.35 eV/Å and two steps have gained under 0.03 eV.", "check_against_measurements": {"summary": "This method failed its comparison with measurements on such contacts. Against 8 published barriers of cleanly laid or reacted contacts on bare 6H-SiC, it was 0.39 eV off (root mean square), and 0.18 eV too high on average. Seven more, on oxygen-covered 3C-SiC, were 0.71 eV too low. Over all 15, the difference between two contacts was 0.51 eV off, which is worse than the 0.41 eV of predicting none, and had the right sign in only 12 of 23 pairs that differ by 0.2 eV or more. Most compounds, and interface energies, are unchecked. The calculated gaps are 0.11 to 0.14 eV under the measured ones in Hara's thesis (Kyoto University). So these values are this method's, and aren't known to be a real contact's.", "properties": {}}, "notes": ["on this polar face the barrier is rough, as the potential's slope in the semiconductor's middle is followed in a straight line to the face", "every interface is clean and at 0 K; the search lets the outer 3 to 4 Å of each crystal mix, which for a reactive metal can take up most or all of the contact, as that may be only 11 Å thick", "the search is short and can miss the lowest arrangement, and the barriers have no image lowering or band bending", "the k-mesh is shifted to leave out the zone's centre, so states at a band's very edge aren't sampled; a negative barrier means that the Fermi level lies in the band, and its size is rough", "VASP supplied the band edges' small steps from the k-mesh to the true extrema, and the spin–orbit shift", "the search could add or remove outer atoms, so the element that meets the contact needn't be the one that usually ends this face"], "caution": "Some of these results are doubtful; see the notes after them.", "electron_barrier_eV": 2.72, "hole_barrier_eV": 0.42, "hse06_band_gap_eV": 3.14, "interface_energy_J_per_m2": 1.56, "interface_energy_with_no_reservoir_J_per_m2": 1.64, "values_are": "means over the cells", "cells_without_a_result": 0, "barrier_standard_error_eV": 0.19, "barrier_standard_error_is": "from these cells' scatter", "chemical_potentials_against_the_elements_eV": {"Si": -0.36, "C": -0.36, "Au": -0.22, "Zn": -0.22}, "cells": [{"contact_face": "(110)", "contact_strains_percent": [6.8, -4.3], "area_angstrom2": 57.4, "formula": "C63Au27Si63Zn28", "electron_barrier_eV": 2.91, "hole_barrier_eV": 0.23, "interface_energy_J_per_m2": 1.62, "rough_electron_barrier_at_the_opposite_face_eV": 1.47, "k_mesh": [6, 4, 1], "largest_force_eV_per_angstrom": 0.111, "relaxation_settled": true, "thickest_mixed_layer_angstrom": 0.0, "contact_atoms": 55, "contact_atoms_over_3.6_angstrom_from_the_semiconductors": 40, "structure_from_the_learned_potential": {"lattice_angstrom": [[4.614, 2.664, 0.0], [-7.689, 7.991, 0.0], [1.827, -1.73, 38.414]], "species": ["Zn", "Zn", "Au", "Zn", "Au", "Zn", "Au", "Au", "Au", "Au", "Au", "Au", "Zn", "Zn", "Zn", "Zn", "Si", "Si", "Si", "Si", "Si", "Si", "Si", "C", "C", "C", "C", "C", "C", "C", "Si", "Si", "Si", "Si", "Si", "Si", "Si", "C", "C", "C", "C", "C", "C", "C", "Si", "Si", "Si", "Si", "Si", "Si", "Si", "C", "C", "C", "C", "C", "C", "C", "Si", "Si", "Si", "Si", "Si", "Si", "Si", "C", "C", "C", "C", "C", "C", "C", "Si", "Si", "Si", "Si", "Si", "Si", "Si", "C", "C", "C", "C", "C", "C", "C", "Si", "Si", "Si", "Si", "Si", "Si", "Si", "C", "C", "C", "C", "C", "C", "C", "Si", "Si", "Si", "Si", "Si", "Si", "Si", "C", "C", "C", "C", "C", "C", "C", "Si", "Si", "Si", "Si", "Si", "Si", "Si", "C", "C", "C", "C", "C", "C", "C", "Si", "Si", "Si", "Si", "Si", "Si", "Si", "C", "C", "C", "C", "C", "C", "C", "Zn", "Zn", "Zn", "Zn", "Au", "Au", "Au", "Au", "Au", "Au", "Zn", "Zn", "Zn", "Au", "Zn", "Au", "Zn", "Au", "Zn", "Au", "Zn", "Au", "Zn", "Au", "Zn", "Au", "Zn", "Au", "Zn", "Au", "Zn", "Au", "Zn", "Au", "Zn", "Au", "Zn", "Au", "Zn"], "cartesian_positions_angstrom": [[1.11, 5.63, -15.136], [-5.582, 8.243, -15.122], [-3.082, 9.261, -15.17], [-2.284, 6.683, -14.987], [-1.187, 4.183, -15.124], [-0.368, 1.499, -15.069], [1.855, 3.021, -15.118], [-4.665, 5.504, -14.928], [-1.865, 2.49, -12.88], [-0.212, 5.775, -12.846], [-4.361, 7.573, -12.851], [-7.335, 8.066, -12.834], [-2.922, 5.154, -12.818], [-1.667, 8.163, -12.79], [0.522, 3.327, -12.801], [2.545, 2.008, -12.75], [-1.564, 2.655, -10.436], [1.558, 2.656, -10.431], [-0.018, 5.374, -10.408], [-7.668, 7.997, -10.408], [-4.584, 7.973, -10.399], [-3.066, 5.328, -10.394], [-1.536, 7.998, -10.384], [-0.008, 3.562, -9.824], [3.085, 3.554, -9.778], [-3.079, 3.55, -9.758], [-6.13, 8.878, -9.769], [-3.074, 8.89, -9.755], [-4.605, 6.208, -9.746], [-1.547, 6.227, -9.736], [0.0, 3.556, -7.903], [3.078, 3.554, -7.885], [-3.076, 3.552, -7.874], [-6.144, 8.882, -7.877], [-3.075, 8.884, -7.869], [-4.61, 6.216, -7.863], [-1.538, 6.219, -7.861], [0.002, 1.782, -7.271], [1.537, 4.436, -7.266], [-1.535, 4.436, -7.259], [3.077, 1.782, -7.253], [-6.15, 7.108, -7.25], [0.003, 7.103, -7.245], [-3.075, 7.109, -7.244], [0.0, 1.78, -5.364], [-6.151, 7.106, -5.353], [-4.613, 9.771, -5.355], [0.002, 7.104, -5.351], [-3.076, 7.106, -5.35], [1.537, 4.44, -5.362], [-1.535, 4.439, -5.358], [1.537, 0.892, -4.726], [-4.614, 6.216, -4.721], [-3.076, 8.882, -4.722], [-3.073, 3.551, -4.725], [-1.538, 6.215, -4.723], [3.076, 3.556, -4.727], [0.002, 3.552, -4.725], [1.538, 0.888, -2.832], [-4.614, 6.215, -2.832], [-3.076, 8.879, -2.832], [-3.076, 3.552, -2.832], [-1.538, 6.215, -2.832], [3.076, 3.552, -2.832], [0.0, 3.552, -2.832], [-4.614, 7.991, -2.209], [-3.076, 5.327, -2.209], [-1.538, 7.991, -2.209], [-1.538, 2.664, -2.209], [0.0, 5.327, -2.209], [0.0, 0.0, -2.209], [1.538, 2.664, -2.209], [-4.614, 7.991, -0.315], [-3.076, 5.327, -0.315], [-1.538, 7.991, -0.315], [-1.538, 2.664, -0.315], [0.0, 5.327, -0.315], [0.0, 0.0, -0.315], [1.538, 2.664, -0.315], [1.538, 0.888, 0.315], [-4.614, 6.215, 0.315], [-3.076, 8.879, 0.315], [-3.076, 3.552, 0.315], [-1.538, 6.215, 0.315], [3.076, 3.552, 0.315], [0.0, 3.552, 0.315], [1.538, 0.888, 2.203], [-4.614, 6.215, 2.203], [-3.076, 8.879, 2.203], [-3.076, 3.552, 2.203], [-1.538, 6.215, 2.203], [3.076, 3.552, 2.203], [0.0, 3.552, 2.203], [0.0, 1.776, 2.826], [-6.152, 7.103, 2.826], [-4.614, 9.767, 2.826], [0.0, 7.103, 2.826], [-3.076, 7.103, 2.826], [1.538, 4.44, 2.826], [-1.538, 4.44, 2.826], [-0.001, 1.774, 4.732], [-6.152, 7.104, 4.731], [-4.615, 9.767, 4.732], [0.0, 7.104, 4.73], [-3.076, 7.104, 4.73], [1.538, 4.438, 4.732], [-1.538, 4.438, 4.73], [1.536, 0.888, 5.354], [-4.614, 6.216, 5.35], [-3.076, 8.879, 5.352], [-3.076, 3.55, 5.351], [-1.538, 6.215, 5.347], [3.075, 3.55, 5.356], [-0.001, 3.549, 5.352], [-1.54, 6.212, 7.252], [-4.615, 6.216, 7.257], [-3.079, 3.547, 7.259], [-0.002, 3.545, 7.261], [-3.074, 8.878, 7.261], [1.537, 0.888, 7.265], [3.076, 3.548, 7.267], [-0.006, 5.321, 7.853], [-3.078, 5.325, 7.854], [-1.536, 7.985, 7.857], [-4.613, 7.993, 7.86], [-1.542, 2.66, 7.867], [-7.686, 7.987, 7.87], [1.536, 2.664, 7.873], [-0.007, 5.316, 9.777], [-3.076, 5.324, 9.783], [-1.537, 7.984, 9.788], [-4.608, 8.0, 9.79], [-1.548, 2.66, 9.801], [-7.677, 7.982, 9.806], [1.531, 2.664, 9.811], [-3.093, 3.547, 10.337], [-4.613, 6.223, 10.332], [-1.538, 6.202, 10.35], [3.079, 3.544, 10.356], [-0.012, 3.55, 10.365], [-3.064, 8.869, 10.362], [1.546, 0.892, 10.367], [-3.374, 3.727, 12.278], [-0.232, 3.556, 12.336], [-2.946, 8.644, 12.339], [1.645, 1.037, 12.34], [3.356, 3.495, 12.498], [-4.718, 6.271, 12.491], [-1.525, 6.104, 12.548], [-4.423, 9.107, 14.438], [0.388, 2.26, 14.476], [-2.23, 3.929, 14.528], [0.11, 5.206, 14.542], [-6.671, 7.602, 14.528], [-3.326, 6.47, 14.67], [-1.045, 7.775, 14.799], [2.499, 3.869, 14.838], [1.09, 4.432, 16.994], [-1.142, 3.022, 16.865], [-0.399, 0.4, 16.77], [1.854, 1.804, 16.758], [-1.614, 5.745, 16.77], [-3.914, 4.467, 16.767], [-5.047, 7.148, 16.73], [-2.748, 8.416, 16.733], [0.427, 2.428, 19.069], [2.751, 3.76, 19.061], [-4.245, 9.078, 18.881], [-6.549, 7.733, 18.883], [-2.624, 3.769, 19.08], [-0.362, 5.127, 19.143], [-1.068, 7.755, 18.849], [-3.356, 6.422, 18.84], [-0.131, 0.453, 21.139], [2.147, 1.826, 21.125], [-4.978, 7.077, 20.974], [-2.663, 8.393, 21.05], [1.203, 4.471, 21.26], [-1.103, 3.121, 21.272], [-2.06, 5.7, 21.229], [-4.335, 4.381, 21.139]]}, "structure_relaxed_in_r2scan": {"lattice_angstrom": [[4.614, 2.664, 0.0], [-7.689, 7.991, 0.0], [1.866, -1.684, 38.416]], "species": ["Zn", "Zn", "Au", "Zn", "Au", "Zn", "Au", "Au", "Au", "Au", "Au", "Au", "Zn", "Zn", "Zn", "Zn", "Si", "Si", "Si", "Si", "Si", "Si", "Si", "C", "C", "C", "C", "C", "C", "C", "Si", "Si", "Si", "Si", "Si", "Si", "Si", "C", "C", "C", "C", "C", "C", "C", "Si", "Si", "Si", "Si", "Si", "Si", "Si", "C", "C", "C", "C", "C", "C", "C", "Si", "Si", "Si", "Si", "Si", "Si", "Si", "C", "C", "C", "C", "C", "C", "C", "Si", "Si", "Si", "Si", "Si", "Si", "Si", "C", "C", "C", "C", "C", "C", "C", "Si", "Si", "Si", "Si", "Si", "Si", "Si", "C", "C", "C", "C", "C", "C", "C", "Si", "Si", "Si", "Si", "Si", "Si", "Si", "C", "C", "C", "C", "C", "C", "C", "Si", "Si", "Si", "Si", "Si", "Si", "Si", "C", "C", "C", "C", "C", "C", "C", "Si", "Si", "Si", "Si", "Si", "Si", "Si", "C", "C", "C", "C", "C", "C", "C", "Zn", "Zn", "Zn", "Zn", "Au", "Au", "Au", "Au", "Au", "Au", "Zn", "Zn", "Zn", "Au", "Zn", "Au", "Zn", "Au", "Zn", "Au", "Zn", "Au", "Zn", "Au", "Zn", "Au", "Zn", "Au", "Zn", "Au", "Zn", "Au", "Zn", "Au", "Zn", "Au", "Zn", "Au", "Zn"], "cartesian_positions_angstrom": [[1.111, 5.58, -15.134], [-5.588, 8.245, -15.104], [-3.073, 9.293, -15.18], [-2.301, 6.706, -14.961], [-1.223, 4.204, -15.093], [-0.403, 1.487, -15.065], [1.847, 2.972, -15.086], [-4.645, 5.458, -14.908], [-1.907, 2.531, -12.859], [-0.252, 5.839, -12.817], [-4.318, 7.524, -12.827], [-7.307, 8.056, -12.81], [-2.918, 5.13, -12.806], [-1.669, 8.197, -12.785], [0.51, 3.356, -12.8], [2.558, 2.003, -12.721], [-1.562, 2.652, -10.431], [1.568, 2.654, -10.404], [-0.018, 5.375, -10.405], [-7.672, 7.992, -10.404], [-4.582, 7.975, -10.392], [-3.071, 5.324, -10.396], [-1.54, 8.001, -10.385], [-0.004, 3.562, -9.837], [3.092, 3.556, -9.778], [-3.077, 3.546, -9.762], [-6.13, 8.872, -9.776], [-3.076, 8.889, -9.757], [-4.608, 6.208, -9.756], [-1.551, 6.228, -9.748], [0.001, 3.556, -7.895], [3.08, 3.553, -7.876], [-3.075, 3.549, -7.871], [-6.141, 8.878, -7.871], [-3.076, 8.884, -7.863], [-4.612, 6.214, -7.861], [-1.543, 6.221, -7.86], [0.005, 1.78, -7.272], [1.538, 4.436, -7.264], [-1.535, 4.438, -7.263], [3.078, 1.781, -7.25], [-6.149, 7.105, -7.251], [0.002, 7.102, -7.25], [-3.078, 7.108, -7.246], [0.001, 1.779, -5.358], [-6.15, 7.105, -5.35], [-4.613, 9.77, -5.35], [0.002, 7.103, -5.35], [-3.076, 7.106, -5.347], [1.537, 4.437, -5.356], [-1.535, 4.438, -5.355], [1.538, 0.89, -4.731], [-4.613, 6.215, -4.727], [-3.075, 8.882, -4.727], [-3.074, 3.55, -4.732], [-1.537, 6.215, -4.729], [3.077, 3.554, -4.732], [0.001, 3.551, -4.731], [1.538, 0.888, -2.832], [-4.614, 6.215, -2.832], [-3.076, 8.879, -2.832], [-3.076, 3.552, -2.832], [-1.538, 6.215, -2.832], [3.076, 3.552, -2.832], [0.0, 3.552, -2.832], [-4.614, 7.991, -2.209], [-3.076, 5.327, -2.209], [-1.538, 7.991, -2.209], [-1.538, 2.664, -2.209], [0.0, 5.327, -2.209], [0.0, 0.0, -2.209], [1.538, 2.664, -2.209], [-4.614, 7.991, -0.315], [-3.076, 5.327, -0.315], [-1.538, 7.991, -0.315], [-1.538, 2.664, -0.315], [0.0, 5.327, -0.315], [0.0, 0.0, -0.315], [1.538, 2.664, -0.315], [1.538, 0.888, 0.315], [-4.614, 6.215, 0.315], [-3.076, 8.879, 0.315], [-3.076, 3.552, 0.315], [-1.538, 6.215, 0.315], [3.076, 3.552, 0.315], [0.0, 3.552, 0.315], [1.538, 0.888, 2.203], [-4.614, 6.215, 2.203], [-3.076, 8.879, 2.203], [-3.076, 3.552, 2.203], [-1.538, 6.215, 2.203], [3.076, 3.552, 2.203], [0.0, 3.552, 2.203], [0.0, 1.776, 2.826], [-6.152, 7.103, 2.826], [-4.614, 9.767, 2.826], [0.0, 7.103, 2.826], [-3.076, 7.103, 2.826], [1.538, 4.44, 2.826], [-1.538, 4.44, 2.826], [-0.002, 1.776, 4.728], [-6.152, 7.106, 4.727], [-4.615, 9.768, 4.728], [0.0, 7.103, 4.725], [-3.076, 7.105, 4.725], [1.536, 4.438, 4.728], [-1.539, 4.438, 4.726], [1.536, 0.89, 5.356], [-4.614, 6.216, 5.349], [-3.076, 8.881, 5.353], [-3.076, 3.551, 5.354], [-1.539, 6.215, 5.347], [3.074, 3.551, 5.357], [-0.002, 3.55, 5.354], [-1.538, 6.214, 7.239], [-4.614, 6.217, 7.243], [-3.079, 3.548, 7.251], [-0.006, 3.549, 7.252], [-3.076, 8.881, 7.25], [1.535, 0.893, 7.254], [3.074, 3.551, 7.256], [-0.008, 5.326, 7.858], [-3.077, 5.331, 7.857], [-1.535, 7.986, 7.857], [-4.615, 7.992, 7.856], [-1.544, 2.66, 7.874], [-7.689, 7.991, 7.874], [1.534, 2.67, 7.874], [-0.006, 5.318, 9.766], [-3.08, 5.325, 9.768], [-1.543, 7.987, 9.766], [-4.611, 8.006, 9.766], [-1.548, 2.666, 9.794], [-7.675, 7.985, 9.795], [1.527, 2.669, 9.794], [-3.095, 3.552, 10.337], [-4.616, 6.227, 10.326], [-1.543, 6.208, 10.352], [3.078, 3.546, 10.363], [-0.013, 3.555, 10.367], [-3.067, 8.869, 10.343], [1.547, 0.897, 10.355], [-3.415, 3.763, 12.264], [-0.263, 3.55, 12.328], [-2.987, 8.605, 12.311], [1.709, 1.125, 12.309], [3.484, 3.442, 12.487], [-4.78, 6.271, 12.474], [-1.564, 6.101, 12.538], [-4.414, 9.089, 14.44], [0.388, 2.253, 14.471], [-2.24, 3.915, 14.5], [0.123, 5.164, 14.517], [-6.66, 7.585, 14.408], [-3.331, 6.446, 14.689], [-1.035, 7.763, 14.803], [2.502, 3.873, 14.837], [1.069, 4.462, 16.999], [-1.111, 2.972, 16.876], [-0.329, 0.349, 16.688], [1.84, 1.871, 16.785], [-1.621, 5.697, 16.771], [-3.933, 4.459, 16.786], [-5.087, 7.194, 16.702], [-2.742, 8.368, 16.747], [0.441, 2.453, 19.122], [2.785, 3.751, 19.008], [-4.251, 9.084, 18.852], [-6.565, 7.749, 18.884], [-2.608, 3.768, 19.075], [-0.367, 5.142, 19.174], [-1.059, 7.759, 18.807], [-3.353, 6.424, 18.835], [-0.146, 0.427, 21.143], [2.149, 1.798, 21.136], [-4.98, 7.06, 20.964], [-2.665, 8.382, 21.005], [1.247, 4.488, 21.271], [-1.074, 3.14, 21.262], [-2.079, 5.713, 21.281], [-4.349, 4.382, 21.092]]}}, {"contact_face": "(111)", "contact_strains_percent": [3.6, 3.6], "area_angstrom2": 73.7, "formula": "C72Au27Si77Zn27", "electron_barrier_eV": 2.33, "hole_barrier_eV": 0.8, "interface_energy_J_per_m2": 1.55, "rough_electron_barrier_at_the_opposite_face_eV": 1.45, "k_mesh": [4, 4, 1], "largest_force_eV_per_angstrom": 0.06, "relaxation_settled": true, "thickest_mixed_layer_angstrom": 0.0, "contact_atoms": 54, "contact_atoms_over_3.6_angstrom_from_the_semiconductors": 33, "structure_from_the_learned_potential": {"lattice_angstrom": [[9.227, -0.0, 0.0], [4.614, 7.991, 0.0], [-5.737, -2.395, 33.861]], "species": ["Zn", "Zn", "Zn", "Zn", "Zn", "Zn", "Au", "Au", "Au", "Au", "Zn", "Au", "Au", "Au", "Si", "Si", "Si", "Si", "Si", "Si", "Si", "Si", "Si", "C", "C", "C", "C", "C", "C", "C", "C", "C", "Si", "Si", "Si", "Si", "Si", "Si", "Si", "Si", "Si", "C", "C", "C", "C", "C", "C", "C", "C", "C", "Si", "Si", "Si", "Si", "Si", "Si", "Si", "Si", "Si", "C", "C", "C", "C", "C", "C", "C", "C", "C", "Si", "Si", "Si", "Si", "Si", "Si", "Si", "Si", "Si", "C", "C", "C", "C", "C", "C", "C", "C", "C", "Si", "Si", "Si", "Si", "Si", "Si", "Si", "Si", "Si", "C", "C", "C", "C", "C", "C", "C", "C", "C", "Si", "Si", "Si", "Si", "Si", "Si", "Si", "Si", "Si", "C", "C", "C", "C", "C", "C", "C", "C", "C", "Si", "Si", "Si", "Si", "Si", "Si", "Si", "Si", "Si", "C", "C", "C", "C", "C", "C", "C", "C", "C", "Si", "Si", "Si", "Si", "Si", "Si", "Si", "Si", "Si", "C", "C", "C", "C", "C", "C", "C", "C", "C", "Si", "Si", "Si", "Si", "Si", "Zn", "Zn", "Zn", "Zn", "Au", "Au", "Au", "Au", "Au", "Au", "Zn", "Zn", "Zn", "Zn", "Au", "Au", "Zn", "Zn", "Zn", "Zn", "Au", "Au", "Au", "Au", "Zn", "Zn", "Zn", "Zn", "Au", "Au", "Au", "Au", "Zn", "Zn", "Zn", "Zn", "Au", "Au", "Au", "Au"], "cartesian_positions_angstrom": [[10.624, 4.272, -15.137], [4.013, 0.363, -15.072], [8.798, 1.229, -14.351], [5.9, 4.199, -14.62], [1.949, 0.261, -13.293], [6.718, 0.439, -12.98], [7.513, 2.916, -12.83], [4.523, 2.701, -12.872], [10.675, 2.696, -12.911], [9.435, 5.195, -12.84], [2.907, 4.892, -12.768], [4.295, 7.156, -12.716], [6.657, 5.683, -12.735], [8.927, 7.879, -12.505], [7.687, 2.68, -10.423], [1.535, 2.657, -10.452], [4.591, 7.949, -10.408], [4.593, 2.695, -10.416], [10.709, 8.0, -10.424], [3.08, 5.341, -10.384], [9.265, 5.32, -10.407], [6.179, 5.354, -10.371], [7.736, 7.983, -10.349], [7.677, 0.889, -9.818], [1.533, 0.864, -9.83], [6.147, 3.567, -9.785], [9.232, 3.542, -9.779], [3.055, 3.551, -9.767], [10.773, 6.237, -9.762], [4.626, 6.2, -9.728], [7.727, 6.212, -9.734], [4.614, 0.934, -9.714], [7.685, 0.888, -7.896], [1.537, 0.882, -7.896], [9.23, 3.552, -7.884], [6.151, 3.556, -7.876], [3.067, 3.554, -7.876], [10.767, 6.227, -7.87], [4.618, 6.212, -7.85], [4.615, 0.904, -7.84], [7.702, 6.216, -7.848], [9.227, 1.771, -7.278], [12.305, 7.11, -7.255], [6.161, 1.784, -7.252], [10.761, 4.446, -7.258], [3.062, 1.779, -7.255], [4.61, 4.433, -7.25], [7.692, 4.436, -7.254], [6.157, 7.106, -7.252], [9.233, 7.114, -7.241], [6.156, 1.78, -5.351], [7.69, 4.438, -5.353], [9.23, 7.107, -5.346], [9.228, 1.775, -5.365], [10.765, 4.442, -5.356], [12.303, 7.107, -5.354], [3.069, 1.778, -5.354], [4.613, 4.437, -5.352], [6.153, 7.106, -5.351], [7.692, 0.89, -4.725], [9.228, 3.55, -4.728], [10.766, 6.217, -4.723], [1.535, 0.889, -4.724], [3.074, 3.552, -4.724], [4.614, 6.215, -4.726], [4.613, 0.894, -4.725], [6.152, 3.554, -4.722], [7.69, 6.216, -4.724], [7.69, 0.888, -2.832], [9.227, 3.552, -2.832], [10.765, 6.215, -2.832], [1.538, 0.888, -2.832], [3.076, 3.552, -2.832], [4.614, 6.215, -2.832], [4.614, 0.888, -2.832], [6.152, 3.552, -2.832], [7.69, 6.215, -2.832], [0.0, 0.0, -2.209], [1.538, 2.664, -2.209], [3.076, 5.327, -2.209], [3.076, -0.0, -2.209], [4.614, 2.664, -2.209], [6.152, 5.327, -2.209], [6.152, -0.0, -2.209], [7.69, 2.664, -2.209], [9.227, 5.327, -2.209], [0.0, 0.0, -0.315], [1.538, 2.664, -0.315], [3.076, 5.327, -0.315], [3.076, -0.0, -0.315], [4.614, 2.664, -0.315], [6.152, 5.327, -0.315], [6.152, -0.0, -0.315], [7.69, 2.664, -0.315], [9.227, 5.327, -0.315], [7.69, 0.888, 0.315], [9.227, 3.552, 0.315], [10.765, 6.215, 0.315], [1.538, 0.888, 0.315], [3.076, 3.552, 0.315], [4.614, 6.215, 0.315], [4.614, 0.888, 0.315], [6.152, 3.552, 0.315], [7.69, 6.215, 0.315], [7.69, 0.888, 2.203], [9.227, 3.552, 2.203], [10.765, 6.215, 2.203], [1.538, 0.888, 2.203], [3.076, 3.552, 2.203], [4.614, 6.215, 2.203], [4.614, 0.888, 2.203], [6.152, 3.552, 2.203], [7.69, 6.215, 2.203], [6.152, 1.776, 2.826], [7.69, 4.44, 2.826], [9.227, 7.103, 2.826], [9.227, 1.776, 2.826], [10.765, 4.44, 2.826], [12.303, 7.103, 2.826], [3.076, 1.776, 2.826], [4.614, 4.44, 2.826], [6.152, 7.103, 2.826], [6.146, 1.777, 4.734], [7.694, 4.432, 4.736], [9.235, 7.105, 4.735], [9.217, 1.78, 4.726], [10.757, 4.444, 4.731], [12.296, 7.11, 4.724], [3.078, 1.772, 4.72], [4.618, 4.437, 4.718], [6.159, 7.1, 4.713], [7.68, 0.893, 5.348], [9.232, 3.547, 5.379], [10.77, 6.215, 5.371], [1.538, 0.887, 5.328], [3.073, 3.551, 5.338], [4.617, 6.214, 5.317], [4.605, 0.89, 5.379], [6.146, 3.554, 5.372], [7.696, 6.213, 5.352], [4.62, 6.239, 7.191], [1.507, 0.872, 7.209], [3.069, 3.554, 7.217], [7.724, 6.191, 7.25], [6.164, 3.544, 7.29], [7.672, 0.894, 7.265], [4.621, 0.88, 7.298], [10.762, 6.228, 7.301], [9.216, 3.55, 7.31], [9.208, 0.002, 7.791], [6.159, 5.341, 7.844], [3.105, 5.329, 7.846], [7.667, 7.977, 7.85], [1.548, 2.636, 7.87], [4.596, 2.676, 7.884], [7.686, 2.658, 7.868], [6.148, 0.005, 7.87], [9.243, 5.322, 7.88], [3.599, 5.233, 9.674], [5.987, 5.742, 9.685], [7.213, 7.89, 9.686], [1.926, 2.32, 9.708], [4.209, 2.909, 9.726], [4.569, 7.849, 9.801], [7.7, 2.606, 9.873], [9.282, 5.341, 9.886], [6.184, 0.042, 9.874], [9.724, 3.195, 11.439], [8.738, 7.474, 11.514], [11.434, 6.01, 11.456], [7.174, 4.718, 11.524], [5.624, 2.097, 11.459], [8.16, 0.626, 11.978], [4.672, 4.549, 12.298], [1.567, 0.657, 11.939], [9.396, 5.414, 13.041], [10.476, 8.072, 13.42], [2.364, 3.899, 13.541], [7.356, 2.861, 13.631], [9.909, 1.821, 14.02], [12.72, 6.404, 13.759], [4.476, 2.35, 13.779], [6.95, 5.56, 14.059], [4.861, 4.652, 15.316], [2.909, 0.168, 14.11], [9.229, 4.146, 15.335], [7.758, 0.497, 15.196], [6.932, 3.102, 16.205], [9.214, 6.737, 15.558], [2.894, 2.937, 15.944], [5.461, 7.245, 15.627], [11.543, 5.684, 16.233], [9.871, 1.726, 16.684], [7.199, 5.696, 17.086], [5.06, 1.282, 16.077], [4.896, 4.522, 18.043], [2.854, 0.426, 17.286], [9.504, 4.517, 18.02], [7.435, 0.671, 17.842], [9.88, 7.215, 18.188], [7.212, 3.284, 18.773], [5.155, 7.262, 18.498], [2.504, 3.19, 18.511]]}, "structure_relaxed_in_r2scan": {"lattice_angstrom": [[9.227, 0.0, 0.0], [4.614, 7.991, 0.0], [-5.411, -2.369, 33.846]], "species": ["Zn", "Zn", "Zn", "Zn", "Zn", "Zn", "Au", "Au", "Au", "Au", "Zn", "Au", "Au", "Au", "Si", "Si", "Si", "Si", "Si", "Si", "Si", "Si", "Si", "C", "C", "C", "C", "C", "C", "C", "C", "C", "Si", "Si", "Si", "Si", "Si", "Si", "Si", "Si", "Si", "C", "C", "C", "C", "C", "C", "C", "C", "C", "Si", "Si", "Si", "Si", "Si", "Si", "Si", "Si", "Si", "C", "C", "C", "C", "C", "C", "C", "C", "C", "Si", "Si", "Si", "Si", "Si", "Si", "Si", "Si", "Si", "C", "C", "C", "C", "C", "C", "C", "C", "C", "Si", "Si", "Si", "Si", "Si", "Si", "Si", "Si", "Si", "C", "C", "C", "C", "C", "C", "C", "C", "C", "Si", "Si", "Si", "Si", "Si", "Si", "Si", "Si", "Si", "C", "C", "C", "C", "C", "C", "C", "C", "C", "Si", "Si", "Si", "Si", "Si", "Si", "Si", "Si", "Si", "C", "C", "C", "C", "C", "C", "C", "C", "C", "Si", "Si", "Si", "Si", "Si", "Si", "Si", "Si", "Si", "C", "C", "C", "C", "C", "C", "C", "C", "C", "Si", "Si", "Si", "Si", "Si", "Zn", "Zn", "Zn", "Zn", "Au", "Au", "Au", "Au", "Au", "Au", "Zn", "Zn", "Zn", "Zn", "Au", "Au", "Zn", "Zn", "Zn", "Zn", "Au", "Au", "Au", "Au", "Zn", "Zn", "Zn", "Zn", "Au", "Au", "Au", "Au", "Zn", "Zn", "Zn", "Zn", "Au", "Au", "Au", "Au"], "cartesian_positions_angstrom": [[10.429, 4.264, -15.162], [3.741, 0.364, -15.222], [8.544, 1.082, -14.36], [5.695, 4.251, -14.587], [1.707, 0.208, -13.444], [6.553, 0.518, -12.783], [7.482, 2.951, -12.824], [4.491, 2.634, -12.842], [10.62, 2.648, -12.871], [9.405, 5.2, -12.844], [2.877, 4.818, -12.762], [4.138, 7.115, -12.662], [6.597, 5.69, -12.73], [8.675, 7.846, -12.615], [7.707, 2.682, -10.427], [1.541, 2.66, -10.454], [4.604, 7.95, -10.396], [4.6, 2.688, -10.422], [10.77, 8.007, -10.398], [3.102, 5.342, -10.391], [9.282, 5.323, -10.418], [6.191, 5.346, -10.374], [7.75, 7.977, -10.342], [7.714, 0.903, -9.783], [1.556, 0.861, -9.837], [6.155, 3.56, -9.791], [9.248, 3.549, -9.777], [3.066, 3.551, -9.77], [10.794, 6.237, -9.77], [4.646, 6.198, -9.724], [7.74, 6.207, -9.741], [4.636, 0.921, -9.734], [7.707, 0.894, -7.879], [1.552, 0.877, -7.894], [9.243, 3.552, -7.886], [6.158, 3.554, -7.882], [3.076, 3.553, -7.88], [10.784, 6.225, -7.876], [4.631, 6.208, -7.847], [4.629, 0.9, -7.851], [7.716, 6.211, -7.853], [9.248, 1.774, -7.265], [12.32, 7.11, -7.25], [6.171, 1.783, -7.25], [10.773, 4.447, -7.254], [3.078, 1.776, -7.256], [4.62, 4.43, -7.247], [7.701, 4.434, -7.253], [6.172, 7.102, -7.248], [9.247, 7.11, -7.243], [6.161, 1.779, -5.35], [7.696, 4.436, -5.353], [9.237, 7.105, -5.348], [9.237, 1.775, -5.358], [10.77, 4.442, -5.355], [12.31, 7.106, -5.352], [3.077, 1.776, -5.354], [4.618, 4.435, -5.35], [6.161, 7.105, -5.349], [7.697, 0.89, -4.726], [9.233, 3.55, -4.728], [10.772, 6.217, -4.723], [1.543, 0.888, -4.724], [3.078, 3.551, -4.725], [4.62, 6.214, -4.726], [4.619, 0.891, -4.726], [6.157, 3.553, -4.723], [7.697, 6.214, -4.725], [7.69, 0.888, -2.832], [9.227, 3.552, -2.832], [10.765, 6.215, -2.832], [1.538, 0.888, -2.832], [3.076, 3.552, -2.832], [4.614, 6.215, -2.832], [4.614, 0.888, -2.832], [6.152, 3.552, -2.832], [7.69, 6.215, -2.832], [0.0, 0.0, -2.209], [1.538, 2.664, -2.209], [3.076, 5.327, -2.209], [3.076, 0.0, -2.209], [4.614, 2.664, -2.209], [6.152, 5.327, -2.209], [6.152, 0.0, -2.209], [7.69, 2.664, -2.209], [9.227, 5.327, -2.209], [0.0, 0.0, -0.315], [1.538, 2.664, -0.315], [3.076, 5.327, -0.315], [3.076, 0.0, -0.315], [4.614, 2.664, -0.315], [6.152, 5.327, -0.315], [6.152, 0.0, -0.315], [7.69, 2.664, -0.315], [9.227, 5.327, -0.315], [7.69, 0.888, 0.315], [9.227, 3.552, 0.315], [10.765, 6.215, 0.315], [1.538, 0.888, 0.315], [3.076, 3.552, 0.315], [4.614, 6.215, 0.315], [4.614, 0.888, 0.315], [6.152, 3.552, 0.315], [7.69, 6.215, 0.315], [7.69, 0.888, 2.203], [9.227, 3.552, 2.203], [10.765, 6.215, 2.203], [1.538, 0.888, 2.203], [3.076, 3.552, 2.203], [4.614, 6.215, 2.203], [4.614, 0.888, 2.203], [6.152, 3.552, 2.203], [7.69, 6.215, 2.203], [6.152, 1.776, 2.826], [7.69, 4.44, 2.826], [9.227, 7.103, 2.826], [9.227, 1.776, 2.826], [10.765, 4.44, 2.826], [12.303, 7.103, 2.826], [3.076, 1.776, 2.826], [4.614, 4.44, 2.826], [6.152, 7.103, 2.826], [6.144, 1.779, 4.734], [7.691, 4.434, 4.737], [9.233, 7.106, 4.736], [9.214, 1.78, 4.724], [10.754, 4.446, 4.728], [12.295, 7.113, 4.722], [3.076, 1.774, 4.718], [4.616, 4.439, 4.716], [6.158, 7.1, 4.712], [7.677, 0.895, 5.346], [9.23, 3.548, 5.375], [10.77, 6.217, 5.368], [1.535, 0.887, 5.322], [3.069, 3.554, 5.331], [4.616, 6.216, 5.314], [4.602, 0.892, 5.376], [6.142, 3.557, 5.372], [7.694, 6.214, 5.355], [4.611, 6.244, 7.18], [1.501, 0.877, 7.193], [3.066, 3.559, 7.201], [7.721, 6.195, 7.253], [6.153, 3.555, 7.286], [7.66, 0.902, 7.26], [4.611, 0.886, 7.294], [10.758, 6.232, 7.29], [9.211, 3.555, 7.303], [9.197, 0.011, 7.778], [6.149, 5.353, 7.848], [3.103, 5.333, 7.837], [7.654, 7.982, 7.853], [1.546, 2.639, 7.856], [4.585, 2.683, 7.878], [7.675, 2.666, 7.86], [6.14, 0.011, 7.868], [9.244, 5.325, 7.887], [3.566, 5.225, 9.667], [5.949, 5.724, 9.687], [7.214, 7.929, 9.685], [1.9, 2.331, 9.69], [4.192, 2.91, 9.716], [4.606, 7.866, 9.779], [7.666, 2.615, 9.847], [9.352, 5.359, 9.895], [6.18, 0.012, 9.864], [9.686, 3.19, 11.413], [8.724, 7.456, 11.497], [11.489, 6.054, 11.49], [7.189, 4.723, 11.49], [5.59, 2.112, 11.462], [8.121, 0.705, 11.912], [4.711, 4.588, 12.395], [1.533, 0.62, 11.924], [9.422, 5.412, 13.037], [10.492, 8.06, 13.392], [2.362, 3.842, 13.467], [7.351, 2.849, 13.59], [9.894, 1.79, 14.014], [12.685, 6.387, 13.817], [4.477, 2.332, 13.792], [6.929, 5.527, 14.059], [4.843, 4.667, 15.384], [2.851, 0.119, 14.079], [9.187, 4.096, 15.31], [7.71, 0.492, 15.261], [6.876, 3.056, 16.176], [9.135, 6.705, 15.547], [2.868, 2.926, 15.894], [5.436, 7.243, 15.636], [11.456, 5.661, 16.163], [9.891, 1.684, 16.685], [7.161, 5.692, 17.067], [5.002, 1.242, 16.051], [4.977, 4.526, 18.118], [2.853, 0.416, 17.335], [9.594, 4.504, 17.947], [7.524, 0.705, 17.944], [9.913, 7.279, 18.179], [7.313, 3.316, 18.745], [5.215, 7.27, 18.637], [2.644, 3.185, 18.488]]}}, {"contact_face": "(111)", "contact_strains_percent": [5.5, 5.5], "area_angstrom2": 57.4, "formula": "C63Au21Si63Zn21", "electron_barrier_eV": 2.91, "hole_barrier_eV": 0.22, "interface_energy_J_per_m2": 1.52, "rough_electron_barrier_at_the_opposite_face_eV": 1.19, "k_mesh": [4, 4, 1], "largest_force_eV_per_angstrom": 0.059, "relaxation_settled": true, "thickest_mixed_layer_angstrom": 0.0, "contact_atoms": 42, "contact_atoms_over_3.6_angstrom_from_the_semiconductors": 26, "structure_from_the_learned_potential": {"lattice_angstrom": [[6.152, 5.327, 0.0], [-7.689, 2.664, 0.0], [2.36, 0.455, 34.886]], "species": ["Zn", "Zn", "Zn", "Zn", "Zn", "Zn", "Au", "Au", "Au", "Au", "Au", "Au", "Si", "Si", "Si", "Si", "Si", "Si", "Si", "C", "C", "C", "C", "C", "C", "C", "Si", "Si", "Si", "Si", "Si", "Si", "Si", "C", "C", "C", "C", "C", "C", "C", "Si", "Si", "Si", "Si", "Si", "Si", "Si", "C", "C", "C", "C", "C", "C", "C", "Si", "Si", "Si", "Si", "Si", "Si", "Si", "C", "C", "C", "C", "C", "C", "C", "Si", "Si", "Si", "Si", "Si", "Si", "Si", "C", "C", "C", "C", "C", "C", "C", "Si", "Si", "Si", "Si", "Si", "Si", "Si", "C", "C", "C", "C", "C", "C", "C", "Si", "Si", "Si", "Si", "Si", "Si", "Si", "C", "C", "C", "C", "C", "C", "C", "Si", "Si", "Si", "Si", "Si", "Si", "Si", "C", "C", "C", "C", "C", "C", "C", "Si", "Si", "Si", "Si", "Si", "Si", "Si", "C", "C", "C", "C", "C", "C", "C", "Zn", "Zn", "Zn", "Zn", "Au", "Au", "Au", "Zn", "Zn", "Au", "Au", "Au", "Zn", "Zn", "Zn", "Au", "Au", "Au", "Zn", "Zn", "Zn", "Au", "Au", "Au", "Zn", "Zn", "Zn", "Au", "Au", "Au"], "cartesian_positions_angstrom": [[-0.235, 6.291, -15.492], [-1.66, 1.795, -15.162], [-4.735, 5.404, -15.09], [-3.422, 1.592, -13.176], [-2.051, 5.834, -13.202], [-5.746, 2.516, -13.145], [1.318, 2.537, -12.815], [3.219, 4.525, -12.709], [-1.371, 3.063, -12.791], [-0.47, 0.358, -12.823], [0.43, 5.301, -12.903], [-3.86, 4.166, -12.533], [3.09, 5.296, -10.383], [-4.583, 2.709, -10.406], [6.135, 5.351, -10.428], [0.018, 5.331, -10.452], [1.526, 2.668, -10.37], [-3.112, 5.29, -10.387], [-1.524, 2.69, -10.358], [-1.55, 6.216, -9.843], [1.549, 6.227, -9.812], [-1.542, 0.898, -9.764], [-6.153, 3.548, -9.781], [3.068, 3.535, -9.725], [0.014, 3.575, -9.745], [-3.059, 3.544, -9.692], [1.54, 6.228, -7.888], [-1.538, 6.213, -7.901], [-1.538, 0.894, -7.864], [-6.149, 3.553, -7.872], [3.079, 3.55, -7.842], [0.004, 3.56, -7.857], [-3.073, 3.548, -7.823], [-0.007, 7.102, -7.275], [4.626, 4.442, -7.263], [0.002, 1.778, -7.256], [1.541, 4.454, -7.259], [-1.533, 4.45, -7.251], [-3.078, 1.768, -7.241], [-4.618, 4.438, -7.24], [-0.002, 1.774, -5.352], [1.537, 4.449, -5.354], [-4.614, 4.44, -5.343], [4.617, 4.436, -5.356], [-3.072, 1.775, -5.345], [-1.526, 4.449, -5.348], [0.006, 7.102, -5.357], [-6.154, 3.551, -4.728], [3.072, 3.556, -4.727], [-3.066, 3.555, -4.726], [-1.533, 6.222, -4.728], [-1.537, 0.881, -4.726], [0.008, 3.548, -4.725], [1.543, 6.217, -4.724], [-6.152, 3.552, -2.832], [3.076, 3.552, -2.832], [-3.076, 3.552, -2.832], [-1.538, 6.215, -2.832], [-1.538, 0.888, -2.832], [0.0, 3.552, -2.832], [1.538, 6.215, -2.832], [-4.614, 2.664, -2.209], [-3.076, 5.327, -2.209], [-1.538, 2.664, -2.209], [0.0, 5.327, -2.209], [0.0, 0.0, -2.209], [1.538, 2.664, -2.209], [3.076, 5.327, -2.209], [-4.614, 2.664, -0.315], [-3.076, 5.327, -0.315], [-1.538, 2.664, -0.315], [0.0, 5.327, -0.315], [0.0, 0.0, -0.315], [1.538, 2.664, -0.315], [3.076, 5.327, -0.315], [-6.152, 3.552, 0.315], [3.076, 3.552, 0.315], [-3.076, 3.552, 0.315], [-1.538, 6.215, 0.315], [-1.538, 0.888, 0.315], [0.0, 3.552, 0.315], [1.538, 6.215, 0.315], [-6.152, 3.552, 2.203], [3.076, 3.552, 2.203], [-3.076, 3.552, 2.203], [-1.538, 6.215, 2.203], [-1.538, 0.888, 2.203], [0.0, 3.552, 2.203], [1.538, 6.215, 2.203], [0.0, 1.776, 2.826], [1.538, 4.44, 2.826], [-4.614, 4.44, 2.826], [4.614, 4.44, 2.826], [-3.076, 1.776, 2.826], [-1.538, 4.44, 2.826], [0.0, 7.103, 2.826], [0.001, 1.779, 4.728], [1.535, 4.436, 4.729], [-4.615, 4.442, 4.73], [4.613, 4.435, 4.729], [-3.07, 1.773, 4.73], [-1.542, 4.441, 4.728], [0.003, 7.103, 4.732], [-6.154, 3.554, 5.343], [3.074, 3.552, 5.354], [-3.079, 3.549, 5.349], [-1.538, 6.215, 5.351], [-1.532, 0.882, 5.35], [-0.006, 3.554, 5.351], [1.543, 6.212, 5.361], [3.078, 3.552, 7.262], [-1.536, 0.879, 7.257], [-3.074, 3.559, 7.252], [-0.0, 3.546, 7.253], [1.536, 6.212, 7.268], [-6.148, 3.556, 7.253], [-1.538, 6.216, 7.256], [-1.541, 2.658, 7.851], [3.076, 5.325, 7.87], [1.54, 2.669, 7.858], [-3.073, 5.33, 7.874], [-4.608, 2.666, 7.851], [-7.684, 2.663, 7.858], [-0.008, 5.321, 7.865], [-1.532, 2.658, 9.764], [1.542, 2.663, 9.78], [3.083, 5.32, 9.802], [-3.071, 5.321, 9.8], [-4.62, 2.669, 9.771], [-7.682, 2.665, 9.786], [-0.004, 5.33, 9.79], [-3.066, 3.535, 10.328], [-0.004, 3.552, 10.332], [-1.536, 0.893, 10.345], [-1.544, 6.213, 10.374], [-6.15, 3.563, 10.343], [1.544, 6.22, 10.33], [3.08, 3.544, 10.373], [-3.116, 3.246, 12.268], [0.043, 3.599, 12.295], [-1.354, 0.842, 12.316], [3.215, 3.39, 12.359], [-1.661, 6.373, 12.546], [-6.073, 3.696, 12.524], [1.425, 6.149, 12.459], [-1.469, 2.828, 14.447], [0.101, 7.27, 14.553], [-3.982, 3.696, 14.576], [0.478, 4.627, 14.572], [5.342, 5.621, 14.738], [-2.021, 5.522, 14.936], [1.195, 2.066, 14.879], [2.7, 6.362, 14.643], [-0.993, 3.949, 16.928], [0.698, 8.207, 16.989], [3.187, 3.821, 14.954], [5.905, 6.668, 17.155], [1.165, 5.599, 16.978], [-3.53, 4.765, 17.102], [-1.83, 6.742, 17.291], [1.732, 3.076, 17.444], [3.338, 7.039, 17.064], [-1.921, 3.173, 19.256], [-0.399, 7.64, 19.398], [2.727, 4.104, 19.693], [4.71, 5.86, 19.465], [0.163, 4.897, 19.452], [-4.403, 4.118, 19.52]]}, "structure_relaxed_in_r2scan": {"lattice_angstrom": [[6.152, 5.327, 0.0], [-7.689, 2.664, 0.0], [2.239, 0.357, 34.999]], "species": ["Zn", "Zn", "Zn", "Zn", "Zn", "Zn", "Au", "Au", "Au", "Au", "Au", "Au", "Si", "Si", "Si", "Si", "Si", "Si", "Si", "C", "C", "C", "C", "C", "C", "C", "Si", "Si", "Si", "Si", "Si", "Si", "Si", "C", "C", "C", "C", "C", "C", "C", "Si", "Si", "Si", "Si", "Si", "Si", "Si", "C", "C", "C", "C", "C", "C", "C", "Si", "Si", "Si", "Si", "Si", "Si", "Si", "C", "C", "C", "C", "C", "C", "C", "Si", "Si", "Si", "Si", "Si", "Si", "Si", "C", "C", "C", "C", "C", "C", "C", "Si", "Si", "Si", "Si", "Si", "Si", "Si", "C", "C", "C", "C", "C", "C", "C", "Si", "Si", "Si", "Si", "Si", "Si", "Si", "C", "C", "C", "C", "C", "C", "C", "Si", "Si", "Si", "Si", "Si", "Si", "Si", "C", "C", "C", "C", "C", "C", "C", "Si", "Si", "Si", "Si", "Si", "Si", "Si", "C", "C", "C", "C", "C", "C", "C", "Zn", "Zn", "Zn", "Zn", "Au", "Au", "Au", "Zn", "Zn", "Au", "Au", "Au", "Zn", "Zn", "Zn", "Au", "Au", "Au", "Zn", "Zn", "Zn", "Au", "Au", "Au", "Zn", "Zn", "Zn", "Au", "Au", "Au"], "cartesian_positions_angstrom": [[-0.071, 6.29, -15.43], [-1.564, 1.794, -15.236], [-4.641, 5.44, -15.094], [-3.414, 1.567, -13.23], [-2.114, 5.793, -13.082], [-5.782, 2.488, -13.216], [1.314, 2.512, -12.826], [3.189, 4.51, -12.711], [-1.376, 3.058, -12.774], [-0.484, 0.338, -12.836], [0.409, 5.295, -12.904], [-3.912, 4.06, -12.496], [3.093, 5.301, -10.402], [-4.59, 2.725, -10.358], [6.126, 5.344, -10.446], [0.013, 5.336, -10.468], [1.515, 2.667, -10.406], [-3.109, 5.291, -10.38], [-1.535, 2.682, -10.376], [-1.547, 6.214, -9.845], [1.551, 6.239, -9.831], [-1.546, 0.896, -9.77], [-6.168, 3.55, -9.781], [3.06, 3.534, -9.743], [0.002, 3.577, -9.763], [-3.056, 3.547, -9.682], [1.541, 6.225, -7.893], [-1.542, 6.214, -7.906], [-1.542, 0.891, -7.873], [-6.16, 3.553, -7.875], [3.071, 3.545, -7.857], [0.0, 3.565, -7.873], [-3.073, 3.551, -7.819], [-0.004, 7.101, -7.277], [4.616, 4.438, -7.264], [-0.004, 1.783, -7.259], [1.539, 4.452, -7.26], [-1.534, 4.451, -7.246], [-3.079, 1.77, -7.243], [-4.624, 4.436, -7.239], [-0.002, 1.779, -5.354], [1.539, 4.446, -5.355], [-4.62, 4.439, -5.345], [4.616, 4.439, -5.357], [-3.078, 1.772, -5.347], [-1.535, 4.447, -5.348], [-0.002, 7.102, -5.362], [-6.156, 3.549, -4.73], [3.075, 3.553, -4.73], [-3.075, 3.552, -4.729], [-1.537, 6.219, -4.728], [-1.538, 0.887, -4.729], [0.002, 3.554, -4.73], [1.534, 6.218, -4.727], [-6.152, 3.552, -2.832], [3.076, 3.552, -2.832], [-3.076, 3.552, -2.832], [-1.538, 6.215, -2.832], [-1.538, 0.888, -2.832], [0.0, 3.552, -2.832], [1.538, 6.215, -2.832], [-4.614, 2.664, -2.209], [-3.076, 5.327, -2.209], [-1.538, 2.664, -2.209], [0.0, 5.327, -2.209], [0.0, 0.0, -2.209], [1.538, 2.664, -2.209], [3.076, 5.327, -2.209], [-4.614, 2.664, -0.315], [-3.076, 5.327, -0.315], [-1.538, 2.664, -0.315], [0.0, 5.327, -0.315], [0.0, 0.0, -0.315], [1.538, 2.664, -0.315], [3.076, 5.327, -0.315], [-6.152, 3.552, 0.315], [3.076, 3.552, 0.315], [-3.076, 3.552, 0.315], [-1.538, 6.215, 0.315], [-1.538, 0.888, 0.315], [0.0, 3.552, 0.315], [1.538, 6.215, 0.315], [-6.152, 3.552, 2.203], [3.076, 3.552, 2.203], [-3.076, 3.552, 2.203], [-1.538, 6.215, 2.203], [-1.538, 0.888, 2.203], [0.0, 3.552, 2.203], [1.538, 6.215, 2.203], [0.0, 1.776, 2.826], [1.538, 4.44, 2.826], [-4.614, 4.44, 2.826], [4.614, 4.44, 2.826], [-3.076, 1.776, 2.826], [-1.538, 4.44, 2.826], [0.0, 7.103, 2.826], [0.004, 1.778, 4.727], [1.543, 4.442, 4.726], [-4.609, 4.442, 4.726], [4.618, 4.442, 4.726], [-3.072, 1.778, 4.727], [-1.534, 4.442, 4.726], [0.004, 7.106, 4.727], [-6.146, 3.555, 5.348], [3.081, 3.555, 5.349], [-3.071, 3.555, 5.348], [-1.533, 6.218, 5.348], [-1.533, 0.89, 5.348], [0.006, 3.555, 5.347], [1.543, 6.218, 5.35], [3.085, 3.557, 7.248], [-1.528, 0.891, 7.246], [-3.068, 3.557, 7.247], [0.01, 3.558, 7.245], [1.548, 6.219, 7.249], [-6.142, 3.558, 7.245], [-1.53, 6.221, 7.247], [-1.527, 2.668, 7.845], [3.087, 5.332, 7.864], [1.548, 2.67, 7.856], [-3.066, 5.332, 7.858], [-4.607, 2.668, 7.857], [-7.677, 2.669, 7.856], [0.008, 5.336, 7.858], [-1.522, 2.671, 9.751], [1.552, 2.677, 9.771], [3.096, 5.332, 9.785], [-3.064, 5.331, 9.775], [-4.599, 2.67, 9.772], [-7.674, 2.67, 9.77], [0.01, 5.337, 9.774], [-3.056, 3.553, 10.323], [0.01, 3.559, 10.327], [-1.518, 0.902, 10.336], [-1.534, 6.222, 10.347], [-6.137, 3.569, 10.338], [1.559, 6.22, 10.342], [3.092, 3.555, 10.352], [-3.069, 3.368, 12.266], [-0.01, 3.671, 12.284], [-1.278, 0.909, 12.288], [3.183, 3.515, 12.33], [-1.617, 6.375, 12.498], [-5.999, 3.654, 12.491], [1.507, 6.08, 12.476], [-1.437, 2.761, 14.344], [0.067, 7.172, 14.532], [-3.964, 3.488, 14.596], [0.522, 4.545, 14.629], [5.283, 5.516, 14.711], [-2.026, 5.447, 14.905], [1.172, 1.938, 14.907], [2.704, 6.204, 14.828], [-1.062, 3.96, 16.961], [0.471, 8.329, 16.979], [3.172, 3.63, 14.882], [5.656, 6.651, 17.183], [1.018, 5.703, 17.135], [-3.639, 4.835, 17.136], [-1.84, 6.696, 17.35], [1.645, 3.16, 17.465], [3.107, 7.291, 17.187], [-1.882, 3.183, 19.361], [-0.362, 7.569, 19.499], [2.712, 4.038, 19.821], [4.72, 5.791, 19.522], [0.154, 4.87, 19.626], [-4.434, 4.068, 19.595]]}}], "notes_on_the_results": {"notes": ["in cell 2 part of the thin contact has sheared or left its crystal's sites, and the interface energy includes what that gained", "at hole barriers under 0.48 eV the Fermi level is inside r²SCAN's own valence band, whose holes may hold the barrier up", "the search could add or remove atoms at the chemical potentials given, as if from a reservoir, and the interface energy includes what that gained; had the two crystals been their only source, with pure elements left over, the same cells would give 1.64 J/m², or less if those elements reacted in turn", "in cell 3 the thin contact has sheared, changed its structure or lost its order, as most atoms in its middle have left its crystal's sites, and the interface energy includes what that gained"]}, "run_times": ["structure search with the learned potential PET-MAD, 3 runs (168 to 210 atoms): 881 to 1,246 s each on 16 vCPUs (AMD EPYC).", "r²SCAN relaxation in our DFT code, 2 runs (168 to 181 atoms): 144 to 311 s each on 16 vCPUs (AMD EPYC, Intel Xeon).", "r²SCAN single point in our DFT code (181 atoms): 1,102 s on 16 vCPUs (AMD EPYC).", "r²SCAN single point in our DFT code (168 atoms): 182 s on 16 vCPUs (AMD EPYC).", "structure search with the learned potential PET-MAD, 2 runs (165 to 203 atoms): 1,000 to 1,103 s each on 16 vCPUs (Intel Xeon).", "r²SCAN relaxation of a contact's cell in our DFT code (203 atoms): 170 s on 16 vCPUs (Intel Xeon).", "r²SCAN single point of a contact's cell in our DFT code (203 atoms): 175 s on 16 vCPUs (AMD EPYC).", "r²SCAN single point of the bulk semiconductor in our DFT code (8 atoms): 3 s on 16 vCPUs (AMD EPYC).", "r²SCAN single points of the bulk references in our DFT code, 4 runs (1 to 8 atoms): 4 to 8 s each on 8 vCPUs (AMD EPYC, Intel Xeon).", "r²SCAN single points of the bulk references in our DFT code, 2 runs (2 atoms): 4 s each on 16 vCPUs (AMD EPYC)."]}